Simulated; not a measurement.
{"formula": "PNF2", "space_group": "Cmc2_1", "property": "piezoelectric response", "method": {"name": "r²SCAN+rVV10, from the Berry phases and stresses of strained cells, the Born charges and the vibrations at Γ, at 0 K, with the response to a field in r²SCAN", "program": "dft", "known_error": "In our tests of r²SCAN on three crystals like wurtzite, d₃₃ was 2 to 20% from the measured one, and a soft crystal's coefficients, or those whose electrons' and atoms' parts largely cancel, can be much further off."}, "notes": ["The coefficients are the independent ones of one domain, in Voigt's notation, with x along a and y in the plane of a and b. e is for a held strain, and d for a free crystal.", "The remaining notes are on the crystal's structure and ground state.", "The gap of a halide in r²SCAN+rVV10 is typically 25 to 35% too narrow, by our tests."], "values": {"largest_longitudinal_e_C_per_m2": 0.29, "largest_longitudinal_d_pC_per_N": 4.4, "largest_shear_d_pC_per_N": 6.1, "size_of_hydrostatic_d_pC_per_N": 0.1, "largest_longitudinal_g_mV_m_per_N": 98.6, "largest_thickness_coupling_k2_percent": 2.4, "largest_shear_thickness_coupling_k2_percent": 1.2, "largest_clamped_film_e31f_C_per_m2": 0.11, "largest_harvesting_figure_GPa": 0.4, "e_C_per_m2": {"e15": -0.01, "e24": -0.03, "e31": -0.02, "e32": -0.03, "e33": 0.29}, "d_pC_per_N": {"d15": -2.5, "d24": -2.4, "d31": -1.7, "d32": -2.8, "d33": 4.4}, "elastic_constants_GPa": {"C11": 30.7, "C12": 3.0, "C13": 8.8, "C22": 28.5, "C23": 11.4, "C33": 75.0, "C44": 13.6, "C55": 2.5, "C66": 2.4}}, "structure": {"cell": {"a": 8.373, "b": 5.143, "c": 4.907}, "sites": [["P", "4a", 0, 0.144, 0], ["N", "4a", 0, 0.0999, 0.3135], ["F", "8b", 0.1399, 0.3279, 0.9304]], "relaxed_in": "r²SCAN+rVV10", "starting_structure": "a calculated one from the Materials Project"}, "ground_state": {"method": "r²SCAN+rVV10", "program": "dft", "energy_above_hull_meV_per_atom": 0, "magnetic_order": "none"}, "notes_on_the_results": {"notes": ["The longitudinal e is largest in size along c, at +0.29 C/m². Of that, −0.15 comes from the electrons with the atoms held, and +0.44 from the atoms' shifts, to which the vibration at 624 cm⁻¹ (50% N, 35% F and 15% P, by kinetic energy) gives +0.64.", "A plate's most nearly longitudinal thickness vibration has a coupling k² of up to 2.4%, with the plate's normal along c. Along it, the static permittivity with the cell held is 4.9, and the stiffness against stretching is 75 GPa. A shear thickness vibration's k² is up to 1.2%, with the normal along (x, y, z) = (0.00, 0.66, 0.75).", "In a film that its substrate holds in the plane, the transverse coefficient e₃₁,f, which is the charge on its faces for a stretch in the plane, is up to 0.11 C/m² in size, with the film's normal along (x, y, z) = (0.00, 0.92, 0.38). The harvesting figure e₃₁,f²/ε is up to 0.4 GPa, with the normal along (x, y, z) = (0.00, 0.93, 0.37), where the film's relative permittivity is 3.3.", "In size, the largest longitudinal d is 4.4 pC/N, along c. The largest voltage coefficient g of a plate with electrodes on its faces, which is d over the free crystal's permittivity, both along its normal, is 98.6 mV m/N, along c. The largest shear coefficient of any cut is 6.1 pC/N in size, with the field along (x, y, z) = (0.00, 0.54, 0.84), and the shear in a plane that contains the field. The hydrostatic coefficient, which is the polarisation that an equal pressure on all sides gives, is 0.1 pC/N in size. For a field along the polar axis, in whichever sense gives the larger result, the least of the three principal strain coefficients is −2.8 pC/N."]}, "run_times": {"this_property": ["r²SCAN+rVV10 finite-difference Γ-point phonons with their ground state (8 atoms, 96 k-points): 1.9 min on 16 vCPUs (AMD EPYC).", "r²SCAN DFPT permittivity and Born charges with their ground state (8 atoms, 96 k-points): 35 s on 4 vCPUs (AMD EPYC).", "r²SCAN+rVV10 single point with Berry-phase polarisation, 7 runs (8 atoms, 5×5×5 k-mesh): 13 to 21 s each on 4 vCPUs (AMD EPYC), summing to 1.9 min.", "Together these used 41 vCPU-minutes."]}}